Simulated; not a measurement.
{"film": "amorphous In–Ga–Zn oxide (In:Ga:Zn = 2:3:1)", "defect": "one added H", "series": "Added H atoms in amorphous In–Ga–Zn oxide (In:Ga:Zn = 2:3:1), from site to site", "method": "Plane-wave PAW DFT in our DFT code, at the one k-point (¼, ¼, ¼) and at the film's own fixed lattice. r²SCAN found the structures, with the middle of a smooth cutoff at 330 eV in the searches and then at 540 eV. HSE06, DD-PBE0 and HISS are single points at those structures, at 510 eV. DD-PBE0 has 1/ε∞ = 0.282 of exact exchange, by the film's calculated ε∞, and HISS is a double range-separated hybrid. An even number of electrons was relaxed without spin, and then tested for a lower magnetic state in r²SCAN, but in the hybrids only at saddles with a narrow gap. \"HSE06, relaxed\" is no single point, but has each structure converged again in HSE06. At each charge DFT relaxed starting structures about the site, and for a full shell that stayed there a learned potential proposed more. The lowest form at the site was taken, which needn't be the lowest in the cell. Where hops were searched, it then settled, step by step, into any lower minimum that it reaches with its electrons kept, either over less than 0.2 eV or, if that minimum is no hop away, by a way no higher than its lowest hop. Values are for the settled form unless they say otherwise. H was searched throughout one sphere, of radius 3.5 Å about an O, so its forms lie at different places. At +1 it's a hydroxyl. At −1 it was searched as H⁻ on metal, and separately as a hydroxyl beside two electrons that metals trap within 4.2 Å of the H, and a level takes the lower of those in each method unless it says otherwise. That second search mostly began by drawing two metals together as the O between them made way. It had no learned potential, hops or settling, so how fast its form arises is unknown, and charge 0 wasn't started from it. A hop moves an O or H by over 1.5 Å to another site, or changes what an H is bonded to. It keeps any trapped electrons at every minimum and saddle on its way, and in r²SCAN has a barrier back of at least 0.15 eV. Its barrier is r²SCAN's highest saddle over the start, with no zero-point energy or correction for images. Where it has several, those within 0.1 eV of that one were tested too, and some lower ones, as where its prefactor is large. Its rate adds the waiting time over any of them that lengthens the wait by a quarter or more in some method. An untested one may still be the slowest. A rate is along that one way, and counts no time in any minimum but the start. A hop's end may fall further. A single hop may be undone, so these aren't the activation energies of diffusion. Climbing-image nudged elastic bands (NEBs) ran towards the likeliest neighbouring minima. A saddle was sought at each hump, and any that converged was relaxed down both sides, until saddles, or NEBs with no hump, joined the two ends, or a few rounds had run. The lowest hops found are given, with each sort of end in turn. Rates are from harmonic transition-state theory with quantum modes and no thermal expansion, times Skodje and Truhlar's tunnelling factor for a parabolic barrier. A prefactor is one saddle's rate divided by exp(−barrier/kT), so it includes the zero-point energy, which the barrier leaves out. Every method's rate has r²SCAN's prefactor, in which any other mode within 15 cm⁻¹ of zero counts as 15. The modes are the whole cell's, at the lower cutoff. Structures and charges are r²SCAN's. In, Ga and Zn count as bonded to O within 2.65, 2.35 and 2.5 Å, and to H within 2.45, 2.2 and 2.25. A bond to O is broken or made if it passes that by 0.15 Å on both sides. Coordinates are in Å from the O, the vacant site, the H or the middle of two H.", "film's_making": "The film is modelled by 8 cubic, periodic and stoichiometric cells of 174 atoms, with no surface and no hydrogen of their own. A learned potential cooled each from a melt, at 10 K/ps from 1,900 to 700 K, at no pressure. r²SCAN relaxed the cells to zero pressure, though a cube keeps a shear stress of about 1 GPa, and aged them: it put a vacancy (neutral, and +2) or a proton at each O, or a hydride beside each metal atom, relaxed, undid that and relaxed again, and kept any form that was over 0.04 eV lower with no O–O or metal–metal bond. A wider search can still find lower ones. A sputtered or ALD film isn't made so, and its structure may differ.", "known_errors": "At 34 sites r²SCAN's search was repeated with twice the effort and another seed. Of their 50 lowest barriers, 37 stayed within 0.05 eV. The rest moved by a median of 24%, and three several-fold, mostly as the defect began in another form. At the full cutoff and with opposite finite differences, 12 hops' r²SCAN prefactors moved by 0.08 of a decade (root mean square; 20%), but the harmonic approximation itself wasn't tested. Converged again in cells eight times as large, in r²SCAN at the lower cutoff, 61 barriers moved by 0.10 eV (root mean square; 12% of their mean), and most where the defect rearranges the film widely. Nine more had saddles whose filled level lay over r²SCAN's conduction edge or within 0.3 eV of it, and at least four of those ionised. Even with their electrons kept at the defect, the nine fell by 25% on average (17% in HSE06 at those structures), and two by over 75%. At the same structures, 31 r²SCAN barriers differed in VASP by 0.05 eV (root mean square; 6%). Against the RPA at the same structures, 36 barriers of defects with H were on average 12% lower in r²SCAN, and 7 to 8% in HSE06 and DD-PBE0, while HISS's scattered by 12%. For 24 of bare vacancies, the root mean square difference was 5% in HSE06 and DD-PBE0, 10% in r²SCAN and 14% in HISS. ", "lab_check": "We found no measurement of single hops in a film, or of H⁻'s, so only H⁺'s long-range diffusion was tested. For H⁺ in crystalline In₂O₃, HSE06's diffusivity at 450 °C was 6 times the measured one, within our bar of 30 times, but its activation energy was 44% (0.21 eV) too high, which misses our bar of 25%. In amorphous InGaZnO₄, HSE06's diffusivity (a geometric mean of eight cells) was off from four measured ones by a factor of 12 (from the logarithms' root mean square), within the bar of 30, being about 12 times too low at 100 °C and 19 times too high at 400. Its activation energy was 54% (0.44 eV) over the slope through those four, which misses the bar of 25%, and the other methods' were 46 to 68% over. The search was widened after the first comparison, in which HSE06 had a factor of 14 and 61%. The four are from one study, by way of a later paper's figure, of films rich in H whose ratio we took to be 1:1:1, and don't lie on one line: deuterium's slope up to 200 °C is 0.89 eV, and H's from 300 °C is 1.29. In crystalline ZnO, where we set no bar as measured slopes disagree, HSE06's diffusivity at 300 °C was about 85 times two measured ones, which traps may lower. Models of films' anneals and transistors' drift that were built on like calculations have missed their tests against measurements.", "cell": {"atoms": "In24 Ga36 Zn12 O102", "side_Å": 12.95, "film's_density_g/cm³": 5.81}, "site": "cell 5, site 133, an O that was chosen at random, apart from its cell's others", "charges": [{"charge": "+1", "start": {"hydrogen_is": "a hydroxyl", "hydrogen": [{"nearest_O_Å": 0.982, "next_O_Å": 1.8, "between_those_O_Å": 2.76, "nearest_O's_metals": "Ga at 1.91 Å (4 O), In at 2.25 Å (5 O), Zn at 2.45 Å (5 O)", "Bader_charge_e": 0.61}]}, "search": "17 relaxations at neighbouring places, 15 NEBs and 18 saddles", "hops": [{"hop": "the proton moves to another O", "saddles_on_the_way": 1, "H_moves_Å": [3.02], "film's_change": {"furthest_move": "O by 0.53 Å", "move_over_0.5_Å": "1 O and 1 In", "bonds_broken": "1 In–O", "bonds_made": "1 In–O"}, "saddle": {"its_unstable_mode_moves_most": "H", "hydrogen": [{"nearest_O_Å": 1.186, "next_O_Å": 1.31, "between_those_O_Å": 2.47, "nearest_O's_metals": "Ga at 2.00 Å (5 O), Zn at 2.02 Å (5 O), In at 2.16 Å (6 O)", "Bader_charge_e": 0.6}], "atoms_within_3.5_Å_of_the_moving_H_xyz": "H 0.00 0.00 0.00; O -0.06 1.14 0.33; O -0.16 -1.29 -0.07; Zn -0.72 0.02 1.88; Ga 1.45 -1.68 -0.93; Ga -1.79 1.71 -0.49; O -2.47 0.41 0.74; O -1.25 0.90 -2.13; O 2.55 0.42 0.88; O 1.76 -0.34 -2.12; Ga 0.58 0.94 -2.62; O 0.51 -1.29 2.61; In 1.67 2.32 0.87; O 2.23 -2.31 0.65; Ga 2.39 -0.96 2.05; In 0.20 -3.04 1.32; O 1.11 2.58 -1.95", "imaginary_wavenumber_cm⁻¹": 1018}, "end": {"hydrogen_is": "a hydroxyl", "hydrogen": [{"nearest_O_Å": 0.984, "next_O_Å": 1.94, "between_those_O_Å": 2.91, "nearest_O's_metals": "Zn at 2.04 Å (5 O), In at 2.19 Å (6 O), Ga at 2.20 Å (5 O)", "Bader_charge_e": 0.59}]}, "end_over_the_start_eV": {"r²SCAN": 0.44, "HSE06": 0.41, "DD-PBE0": 0.39, "HISS": 0.33, "HSE06, relaxed": 0.41}, "barrier_eV": {"r²SCAN": 0.96, "HSE06": 0.99, "DD-PBE0": 1.01, "HISS": 1.07, "HSE06, relaxed": 1.0}, "barrier's_range_across_methods": {"eV": 0.11, "percent_of_their_mean": 11}, "zero-point_change_eV": -0.12, "rates": {"100 °C": {"prefactor_THz": 220.0, "log10_of_the_rate_per_second": {"r²SCAN": 1.4, "HSE06": 1.0, "DD-PBE0": 0.7, "HISS": -0.1, "HSE06, relaxed": 0.8}, "range_in_decades": 1.6, "H's_rate_over_D's": 5.1}, "250 °C": {"prefactor_THz": 58.0, "log10_of_the_rate_per_second": {"r²SCAN": 4.6, "HSE06": 4.2, "DD-PBE0": 4.1, "HISS": 3.4, "HSE06, relaxed": 4.1}, "range_in_decades": 1.1, "H's_rate_over_D's": 3.0}, "400 °C": {"prefactor_THz": 30.0, "log10_of_the_rate_per_second": {"r²SCAN": 6.3, "HSE06": 6.1, "DD-PBE0": 5.9, "HISS": 5.5, "HSE06, relaxed": 6.0}, "range_in_decades": 0.9, "H's_rate_over_D's": 2.4}}}, {"hop": "the proton moves to another O", "saddles_on_the_way": 1, "H_moves_Å": [2.2], "film's_change": {"furthest_move": "Ga by 0.96 Å", "move_over_0.5_Å": "1 Ga", "bonds_broken": "2 Ga–O and 1 Zn–O", "bonds_made": "1 Ga–O"}, "saddle": {"its_unstable_mode_moves_most": "H", "hydrogen": [{"nearest_O_Å": 1.212, "next_O_Å": 1.26, "between_those_O_Å": 2.44, "nearest_O's_metals": "Ga at 1.87 Å (4 O), In at 2.12 Å (5 O)", "Bader_charge_e": 0.6}], "atoms_within_3.5_Å_of_the_moving_H_xyz": "H 0.00 0.00 0.00; O -0.47 0.73 0.85; O 0.81 -0.71 -0.65; Ga 1.19 1.58 0.79; In -0.12 -0.60 2.45; In -0.04 -2.60 -0.59; Zn 1.59 -0.03 -2.21; O 1.94 0.30 1.96; O -0.86 -2.28 1.39; O 1.29 2.36 -0.81; O -3.24 0.49 -0.43; O -1.88 -2.25 -1.62", "imaginary_wavenumber_cm⁻¹": 993}, "end": {"hydrogen_is": "a hydroxyl", "hydrogen": [{"nearest_O_Å": 0.97, "next_O_Å": 2.57, "between_those_O_Å": 2.96, "nearest_O's_metals": "Zn at 1.93 Å (4 O), In at 2.16 Å (6 O)", "Bader_charge_e": 0.58}]}, "end_over_the_start_eV": {"r²SCAN": 0.96, "HSE06": 0.9, "DD-PBE0": 0.87, "HISS": 0.82}, "barrier_eV": {"r²SCAN": 1.55, "HSE06": 1.55, "DD-PBE0": 1.57, "HISS": 1.67, "HSE06, relaxed": 1.49}, "barrier's_range_across_methods": {"eV": 0.18, "percent_of_their_mean": 12}, "zero-point_change_eV": -0.12, "rates": {"100 °C": {"prefactor_THz": 3000.0, "log10_of_the_rate_per_second": {"r²SCAN": -5.4, "HSE06": -5.4, "DD-PBE0": -5.7, "HISS": -7.1, "HSE06, relaxed": -4.7}, "range_in_decades": 2.5, "H's_rate_over_D's": 5.1}, "250 °C": {"prefactor_THz": 840.0, "log10_of_the_rate_per_second": {"r²SCAN": 0.0, "HSE06": 0.0, "DD-PBE0": -0.2, "HISS": -1.2, "HSE06, relaxed": 0.6}, "range_in_decades": 1.8, "H's_rate_over_D's": 3.1}, "400 °C": {"prefactor_THz": 450.0, "log10_of_the_rate_per_second": {"r²SCAN": 3.1, "HSE06": 3.1, "DD-PBE0": 2.9, "HISS": 2.1, "HSE06, relaxed": 3.5}, "range_in_decades": 1.4, "H's_rate_over_D's": 2.4}}, "notes": ["At the end, relaxing in HSE06 led to another structure, with a move of 1.7 Å, so that has no value."]}, {"hop": "the proton moves to another O", "saddles_on_the_way": 1, "H_moves_Å": [2.94], "film's_change": {"furthest_move": "O by 0.83 Å", "move_over_0.5_Å": "2 O, 1 Ga and 1 In", "bonds_broken": "1 In–O and 1 Zn–O", "bonds_made": "1 In–O"}, "saddle": {"its_unstable_mode_moves_most": "H", "hydrogen": [{"nearest_O_Å": 1.175, "next_O_Å": 1.29, "between_those_O_Å": 2.35, "nearest_O's_metals": "Ga at 1.84 Å (4 O), Ga at 1.88 Å (5 O)", "Bader_charge_e": 0.62}], "atoms_within_3.5_Å_of_the_moving_H_xyz": "H 0.00 0.00 0.00; O 0.78 0.34 -0.81; O -0.15 -0.59 1.14; Ga 1.77 -0.74 0.38; Ga 0.27 1.97 -1.48; O -1.52 1.96 -0.96; Zn -0.65 0.81 2.59; O -0.34 2.46 1.66; O -2.74 -1.11 -0.54; O 1.82 -2.32 -0.67; O 2.27 1.28 2.04; O 2.27 -1.46 1.99; In 0.17 -2.20 2.53; In -2.82 0.52 -1.84; Ga -1.97 2.71 0.73; O -2.63 1.27 1.83", "imaginary_wavenumber_cm⁻¹": 1022}, "end": {"hydrogen_is": "a hydroxyl", "hydrogen": [{"nearest_O_Å": 1.017, "next_O_Å": 1.65, "between_those_O_Å": 2.64, "nearest_O's_metals": "Ga at 1.88 Å (4 O), Ga at 1.89 Å (4 O)", "Bader_charge_e": 0.62}]}, "end_over_the_start_eV": {"r²SCAN": 0.65, "HSE06": 0.59, "DD-PBE0": 0.57, "HISS": 0.49, "HSE06, relaxed": 0.59}, "barrier_eV": {"r²SCAN": 1.55, "HSE06": 1.56, "DD-PBE0": 1.59, "HISS": 1.67, "HSE06, relaxed": 1.55}, "barrier's_range_across_methods": {"eV": 0.12, "percent_of_their_mean": 7}, "zero-point_change_eV": -0.13, "rates": {"100 °C": {"prefactor_THz": 11000.0, "log10_of_the_rate_per_second": {"r²SCAN": -4.9, "HSE06": -5.1, "DD-PBE0": -5.4, "HISS": -6.5, "HSE06, relaxed": -5.0}, "range_in_decades": 1.6, "H's_rate_over_D's": 5.1}, "250 °C": {"prefactor_THz": 2900.0, "log10_of_the_rate_per_second": {"r²SCAN": 0.5, "HSE06": 0.4, "DD-PBE0": 0.2, "HISS": -0.6, "HSE06, relaxed": 0.5}, "range_in_decades": 1.1, "H's_rate_over_D's": 3.0}, "400 °C": {"prefactor_THz": 1500.0, "log10_of_the_rate_per_second": {"r²SCAN": 3.6, "HSE06": 3.5, "DD-PBE0": 3.3, "HISS": 2.7, "HSE06, relaxed": 3.5}, "range_in_decades": 0.9, "H's_rate_over_D's": 2.4}}, "notes": ["Its prefactor is unusually large, as the modes are much softer at the saddle. The harmonic rate may be too high."]}]}, {"charge": "−1", "start": {"hydrogen_is": "H on metal", "hydrogen": [{"nearest_O_Å": 2.59, "its_metals": "Ga at 1.63 Å (3 O), In at 1.96 Å (4 O)", "Bader_charge_e": -0.45}]}, "search": "22 relaxations at neighbouring places, 19 NEBs and 25 saddles", "ionising": "It can give electrons to the conduction band, as it becomes a hydroxyl. In r²SCAN the lowest such way found has its top 0.69 eV over the start. That is only an upper bound, and has no rate, since the band lies well over its true edge at this k-point.", "hops": [{"hop": "H moves among the metals", "saddles_on_the_way": 2, "H_moves_Å": [2.69], "film's_change": {"furthest_move": "O by 1.14 Å", "move_over_0.5_Å": "3 O", "bonds_broken": "1 Ga–O", "bonds_made": "1 In–O and 1 Ga–O"}, "saddle": {"its_unstable_mode_moves_most": "H", "hydrogen": [{"nearest_O_Å": 2.431, "its_metals": "Ga at 1.72 Å (4 O)", "Bader_charge_e": -0.48}], "atoms_within_3.5_Å_of_the_moving_H_xyz": "H 0.00 0.00 0.00; Ga 1.06 -0.32 1.32; Ga 0.66 2.12 -0.13; O 2.02 1.18 0.67; O -1.21 2.24 0.28; O 1.70 -1.96 0.46; O -0.56 -0.26 2.58; O -2.58 -0.81 0.52; In -2.55 0.89 -0.69; O -1.83 -0.26 -2.22; O 0.84 2.00 -2.03; Zn 2.33 -1.43 -1.23; In -0.06 0.30 -3.05; O 0.78 -1.63 -2.48", "imaginary_wavenumber_cm⁻¹": 71}, "end": {"hydrogen_is": "H on metal", "hydrogen": [{"nearest_O_Å": 2.382, "its_metals": "In at 1.95 Å (6 O), In at 2.00 Å (5 O), Ga at 2.09 Å (4 O)", "Bader_charge_e": -0.49}]}, "end_over_the_start_eV": {"r²SCAN": 0.14, "HSE06": 0.21, "DD-PBE0": 0.24, "HISS": 0.42, "HSE06, relaxed": 0.19}, "barrier_eV": {"r²SCAN": 0.65, "HSE06": 0.73, "DD-PBE0": 0.76, "HISS": 0.89, "HSE06, relaxed": 0.72}, "barrier's_range_across_methods": {"eV": 0.24, "percent_of_their_mean": 32}, "zero-point_change_eV": -0.1, "rates": {"100 °C": {"prefactor_THz": 250.0, "log10_of_the_rate_per_second": {"r²SCAN": 5.6, "HSE06": 4.6, "DD-PBE0": 4.2, "HISS": 2.3, "HSE06, relaxed": 4.6}, "range_in_decades": 3.3, "H's_rate_over_D's": 1.4}, "250 °C": {"prefactor_THz": 150.0, "log10_of_the_rate_per_second": {"r²SCAN": 7.9, "HSE06": 7.2, "DD-PBE0": 6.9, "HISS": 5.6, "HSE06, relaxed": 7.2}, "range_in_decades": 2.3, "H's_rate_over_D's": 1.2}, "400 °C": {"prefactor_THz": 120.0, "log10_of_the_rate_per_second": {"r²SCAN": 9.2, "HSE06": 8.6, "DD-PBE0": 8.4, "HISS": 7.4, "HSE06, relaxed": 8.7}, "range_in_decades": 1.8, "H's_rate_over_D's": 1.2}}}, {"hop": "H moves among the metals", "saddles_on_the_way": 2, "at_the_highest": "a rearrangement on the way", "H_moves_Å": [2.0], "film's_change": {"furthest_move": "O by 1.15 Å", "move_over_0.5_Å": "1 O and 1 Zn", "bonds_broken": "1 In–O, 1 Ga–O and 1 Zn–O", "bonds_made": "1 Ga–O and 1 Zn–O"}, "saddle": {"its_unstable_mode_moves_most": "H", "hydrogen": [{"nearest_O_Å": 2.381, "its_metals": "In at 1.82 Å (4 O)", "Bader_charge_e": -0.39}], "atoms_within_3.5_Å_of_the_moving_H_xyz": "H 0.00 0.00 0.00; In 1.03 -1.49 0.12; Ga -2.00 -0.65 -0.73; O -0.65 -1.91 -1.26; O -2.15 1.06 -0.04; O 0.40 1.41 1.95; Ga 2.01 1.36 0.98; O 2.69 -0.15 -0.04; O 0.33 -1.73 2.18; O -1.14 1.49 -2.76; O 1.44 0.17 -3.07; In -1.69 -2.11 2.12; O -3.03 -1.53 0.57; O 2.27 2.62 -0.29", "imaginary_wavenumber_cm⁻¹": 136}, "end": {"hydrogen_is": "H on metal", "hydrogen": [{"nearest_O_Å": 2.286, "its_metals": "Ga at 1.82 Å (4 O), In at 2.02 Å (4 O), In at 2.06 Å (5 O)", "Bader_charge_e": -0.49}]}, "end_over_the_start_eV": {"r²SCAN": 0.52, "HSE06": 0.48, "DD-PBE0": 0.5, "HISS": 0.61, "HSE06, relaxed": 0.47}, "barrier_eV": {"r²SCAN": 0.72, "HSE06": 0.73, "DD-PBE0": 0.76, "HISS": 0.92, "HSE06, relaxed": 0.73}, "barrier's_range_across_methods": {"eV": 0.19, "percent_of_their_mean": 25}, "zero-point_change_eV": -0.08, "rates": {"100 °C": {"prefactor_THz": 150.0, "log10_of_the_rate_per_second": {"r²SCAN": 4.4, "HSE06": 4.3, "DD-PBE0": 3.9, "HISS": 1.8, "HSE06, relaxed": 4.4}, "range_in_decades": 2.6, "H's_rate_over_D's": 1.4}, "250 °C": {"prefactor_THz": 100.0, "log10_of_the_rate_per_second": {"r²SCAN": 7.0, "HSE06": 6.9, "DD-PBE0": 6.7, "HISS": 5.2, "HSE06, relaxed": 7.0}, "range_in_decades": 1.9, "H's_rate_over_D's": 1.3}, "400 °C": {"prefactor_THz": 83.0, "log10_of_the_rate_per_second": {"r²SCAN": 8.5, "HSE06": 8.4, "DD-PBE0": 8.2, "HISS": 7.0, "HSE06, relaxed": 8.5}, "range_in_decades": 1.5, "H's_rate_over_D's": 1.2}}}]}], "note_on_the_runs": "A run of rough relaxations has up to four, with the time of all and the steps of the longest.", "run_times": ["rough r²SCAN relaxations of a search, in our DFT code, 11 runs (175 atoms): 105 to 806 s each on 4 vCPUs (AMD EPYC, Intel Xeon).", "rough r²SCAN bands, with their saddles and descents, in our DFT code, 34 runs (175 atoms): 240 to 7,576 s each on 4 vCPUs (AMD EPYC, Intel Xeon).", "r²SCAN saddle search and single point, in our DFT code, 6 runs (175 atoms): 211 to 795 s each on 8 vCPUs (AMD EPYC, Intel Xeon).", "single points in HSE06, DD-PBE0, HISS, with the search for lower states, in our DFT code, 10 runs (175 atoms): 42 to 65 s each on one H100.", "HSE06 saddle search and single point, in our DFT code, 5 runs (175 atoms): 34 to 87 s each on one H100.", "r²SCAN relaxation and single point, in our DFT code, 5 runs (175 atoms): 163 to 267 s each on 8 vCPUs (AMD EPYC).", "HSE06 relaxation and single point, in our DFT code, 5 runs (175 atoms): 26 to 56 s each on one H100.", "the whole cell's rough r²SCAN force constants, by finite differences, in our DFT code, 8 runs (175 atoms): 197 to 267 s each on one H100.", "single points in r²SCAN, HSE06, DD-PBE0, HISS, with the search for lower states, in our DFT code, 2 runs (175 atoms): 45 to 56 s each on one H100."]}